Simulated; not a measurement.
{"formula": "BaRhIrAs2", "space_group": "I-4m2", "property": "optical response and colour of a metal", "method": {"name": "r²SCAN", "program": "dft", "known_error": "In our tests on 21 metals, its reflectance near 633 nm missed the measured one by 4 percentage points in the median, but by 19 to 28 in copper, TiN and AuAl₂, and in an earlier test by 38 in VN."}, "notes": ["The spectrum is that of independent particles, without local fields or spin–orbit coupling. The free electrons' damping isn't calculated, but taken as 0.1 eV. The transitions between bands are smeared by 0.1 eV, and their lifetimes, which would smooth peaks and dips, are left out.", "A reflectance is a flat surface's at normal incidence, and the colour is that of its mirror reflection in daylight. They and ε are means over polarisations. The film is free-standing and has that mean ε, and the sunlight is AM1.5G. The sphere is far smaller than the wavelength, and a value for a range is a mean over photon energy. The dip is the lowest clear local minimum from 390 to 750 nm, and its place is only rough.", "The lowest plasmon is taken as the first energy at which ε₁ rises through zero with an ε₂ under 2, or under 5 if that zero is sharp. The strongest peak of energy loss can lie far higher. Over 8 eV ε₁ often grazes zero, so the plasmon can be many eV wide, and another zero could have counted. Its energy hasn't been tested against measurement."], "values": {"unscreened_plasma_energy_of_free_electrons_eV": 4.07, "polarisation_of_plasmon_and_onset": "none, as they are those of the mean ε", "lowest_plasmon_eV": 13.67, "interband_onset_eV": null, "reflectance_percent": {"450 nm": 37, "550 nm": 38, "633 nm": 41, "650 nm": 41}, "permittivity_at_633_nm": {"ε1": 4.7, "ε2": 10}, "dip_in_reflectance": {"wavelength_nm": 480, "reflectance_percent": 36}, "interband_ε2": {"0.5 eV": 11, "0.75 eV": 14, "1 eV": 15, "1.25 eV": 17, "1.5 eV": 13, "2 eV": 11, "3 eV": 11, "5 eV": 7.1}, "colour_CIELAB": {"L*": 68, "a*": 2, "b*": 2, "C*": 3}, "sunlight_absorbed_by_an_opaque_piece_percent": 54, "daylight_through_a_10_nm_film_percent": 36, "width_of_hyperbolic_range_eV": 0.0, "absorption_of_a_small_sphere_in_water_um2_per_um3": {"400 to 700 nm": 16, "700 to 1350 nm": 9.1}, "mean_interband_ε2_from_800_to_2500_nm": 15}, "structure": {"cell": {"a": 4.055, "c": 13.035}, "sites": [["Ba", "2a", 0, 0, 0], ["Rh", "2c", 0, 0.5, 0.25], ["Ir", "2d", 0, 0.5, 0.75], ["As", "4e", 0, 0, 0.3558]], "relaxed_in": "r²SCAN", "starting_structure": "a calculated one from the Alexandria database"}, "ground_state": {"method": "r²SCAN", "program": "dft", "energy_above_hull_meV_per_atom": 0, "magnetic_order": "none"}, "notes_on_the_results": {"notes": ["The free electrons' plasma energy is 4.07 eV (4.1 across c and 4.0 along c). The mean ε₁ first rises through zero at 0.97 eV, but with an ε₂ of 17 that is too damped to count as a plasmon. The lowest zero that is sharp, or has little loss, is the plasmon at 13.67 eV.", "Up to 8 eV, the mean ε₂ of the transitions between bands has a local peak of 19 at 1.2 eV. It is already over 1 at 0.3 eV, the lowest energy that is looked at, so no onset is given. A clear window, in which it stays under 1 just above the plasmon, is looked for only where the plasmon lies under 5 eV.", "At 633 nm, by axis, ε is 7.9 + 12i across c and −1.8 + 6.6i along c. Depending on the polarisation, it reflects 40% across c and 42% along c, a contrast of 2 points.", "The absorption of a small sphere of it in water has no strong, clear peak between 0.5 and 5 eV, but rises to 64 μm² per μm³ by 5 eV. The sphere's plasmon needs ε₁ near −3.5 and a small ε₂.", "From 3.35 eV to 5.43 eV, ε₁ is negative for one polarisation and positive for another, and that is the widest of several such stretches. But to count as hyperbolic it has to be larger in size than ε₂ in both, and no such range is 0.05 eV wide. Within that stretch it comes nearest at 4.60 eV, where ε is −2.5 + 6.4i across c and 8.7 + 5.5i along c."]}, "run_times": {"this_property": ["r²SCAN single point with independent-particle optics (5 atoms, 576 k-points, 84 bands, k·p interpolation between the k-points): 56 s on 4 vCPUs (AMD EPYC)."]}}